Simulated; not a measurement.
{"formula": "C24H28Ni2", "space_group": "P-1", "property": "band gap", "method": {"name": "HSE06, without phonons or spin–orbit coupling", "program": "dft", "known_error": "In our tests on 44 magnetic insulators of 3d metals, HSE06 missed the measured gap, mostly an edge of absorption, by 0.7 eV on average, and was usually too wide."}, "notes": ["HSE06 can open a false gap in a magnetic chalcogenide, pnictide or intermetallic compound of V, Cr, Fe, Co or Ni that is really a metal, or make a real gap far too wide: in one of our tests three times the measured one.", "Coordinates of k are in the reciprocal axes of the conventional cell.", "The remaining notes are on the crystal's structure and ground state.", "r²SCAN+rVV10 can choose the wrong magnetic order, or give one to a crystal that really has none."], "caution": "The crystal's structure or ground state is in some doubt; see the notes after the results.", "values": {"band_gap_eV": 2.23, "gap_type": "direct", "valence_top_at": "zone-boundary point k = (0, 0.5, 0.5)", "conduction_bottom_at": "zone-boundary point k = (0, 0.5, 0.5)", "least_direct_gap_eV": 2.23}, "structure": {"cell": {"a": 7.305, "b": 8.071, "c": 9.721, "alpha": 68.12, "beta": 90.02, "gamma": 62.66}, "sites": [["Ni", "2i", 0.1534, 0.0758, 0.2978], ["C", "2i", 0.0226, 0.8781, 0.3747], ["C", "2i", 0.057, 0.8918, 0.5134], ["C", "2i", 0.0987, 0.687, 0.3503], ["C", "2i", 0.1198, 0.9148, 0.7363], ["C", "2i", 0.1617, 0.7724, 0.6685], ["C", "2i", 0.2513, 0.294, 0.1698], ["C", "2i", 0.2195, 0.8582, 0.8926], ["C", "2i", 0.2443, 0.1866, 0.0842], ["C", "2i", 0.3094, 0.5469, 0.743], ["C", "2i", 0.3977, 0.1469, 0.309], ["C", "2i", 0.3901, 0.9741, 0.1684], ["C", "2i", 0.4842, 0.949, 0.3076], ["H", "2i", 0.0127, 0.3713, 0.6299], ["H", "2i", 0.1213, 0.7139, 0.2343], ["H", "2i", 0.1581, 0.4573, 0.1366], ["H", "2i", 0.1186, 0.9677, 0.9365], ["H", "2i", 0.1473, 0.2537, 0.9735], ["H", "2i", 0.2496, 0.5649, 0.4266], ["H", "2i", 0.2527, 0.4631, 0.7062], ["H", "2i", 0.2505, 0.7055, 0.9707], ["H", "2i", 0.3307, 0.4868, 0.8662], ["H", "2i", 0.3696, 0.8574, 0.8938], ["H", "2i", 0.4444, 0.1792, 0.397], ["H", "2i", 0.4656, 0.5086, 0.7157], ["H", "2i", 0.4215, 0.8538, 0.1329], ["H", "2i", 0.3945, 0.1939, 0.6052]], "relaxed_in": "r²SCAN+rVV10", "starting_structure": "a measured one from the Crystallography Open Database"}, "ground_state": {"method": "r²SCAN+rVV10", "program": "dft", "energy_above_hull_meV_per_atom": 170, "band_gap_eV": 0.81, "magnetic_order": "antiferromagnetic"}, "notes_on_the_results": {"notes": ["The remaining notes are on the crystal's structure and ground state.", "Its volume ends 6% smaller than in the measured structure from which it began. The calculation leaves out thermal and zero-point expansion.", "Against the structure on which the magnetic orders were first compared, the lowest one's relaxation strains the crystal by up to 2.0% and shifts atoms by up to 0.14 Å."]}, "run_times": {"this_property": ["HSE06 single point with band energies (54 atoms, 18 k-points, bands at 6 k-points, spin-polarised): 84 s on 16 vCPUs (AMD EPYC)."]}}